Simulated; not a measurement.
{"formula": "SrBi2Nb2O9", "space_group": "Cmc2_1", "property": "the gap, split-off energies, and Rashba and valley splittings of an insulator", "method": {"name": "a study of the band edges with spin–orbit coupling, starting from the crystal as relaxed in r²SCAN", "program": "dft", "settings": {"functional": "r2SCAN"}, "run_in": "r²SCAN with spin–orbit coupling", "as_run": ["The DFT code calculated the crystal again in r²SCAN with spin–orbit coupling, self-consistently and with no atom moved."], "in_general": "The DFT code finds the band edges self-consistently with spin–orbit coupling, on the ground state's structure. A Rashba or other linear coefficient is half the slope at which the spins' branches part, from where time reversal joins them. In r²SCAN, split-off energies lie typically 5% under the measurements in Carrier and Wei (arXiv:cond-mat/0403409). One giant Rashba splitting matches Sakano's photoemission (arXiv:1205.3005). The gaps are too narrow. The DFT code gives the levels and spins. Our own scripts take their differences and slopes, and take the crystal field out of a split-off energy by Hopfield's model."}, "notes": ["The DFT code calculated the crystal again in r²SCAN with spin–orbit coupling, self-consistently and with no atom moved."], "structure": {"cell": {"a": 24.981, "b": 5.573, "c": 5.591}, "sites": [["Sr", "4a", 0, 0.25, 0], ["Bi", "8b", 0.1998, 0.2188, 0.078], ["Nb", "8b", 0.0835, 0.2504, 0.4966], ["O", "4a", 0, 0.297, 0.4636], ["O", "8b", 0.0675, 0.0188, 0.7378], ["O", "8b", 0.0847, 0.4754, 0.1987], ["O", "8b", 0.1567, 0.1833, 0.4613], ["O", "8b", 0.2501, 0.479, 0.2829]], "relaxed_in": "r²SCAN", "starting_structure": "a calculated one from the Materials Project"}, "values": {"band_gap_with_spin–orbit_coupling_in_r²SCAN_in_eV": 2.84, "split-off_energy_of_the_valence_edge_in_r²SCAN_in_eV": null, "spin_splitting_at_the_valence_edge_in_r²SCAN_in_meV": 0, "linear_coefficient_of_the_valence_edge's_spin_splitting_in_r²SCAN_in_eV_Å": 0.03, "share_of_Rashba's_pattern_in_the_valence_edge's_spins_in_r²SCAN_in_%": 0, "share_of_the_valence_edge's_spins_on_one_axis_in_r²SCAN_in_%": null, "overall_share_of_the_valence_edge's_spins_on_one_axis_in_r²SCAN_in_%": null, "split-off_energy_of_the_conduction_edge_in_r²SCAN_in_eV": null, "spin_splitting_at_the_conduction_edge_in_r²SCAN_in_meV": 6, "linear_coefficient_of_the_conduction_edge's_spin_splitting_in_r²SCAN_in_eV_Å": 0.18, "share_of_Rashba's_pattern_in_the_conduction_edge's_spins_in_r²SCAN_in_%": 68, "share_of_the_conduction_edge's_spins_on_one_axis_in_r²SCAN_in_%": 97, "overall_share_of_the_conduction_edge's_spins_on_one_axis_in_r²SCAN_in_%": 97, "valley_splitting_of_the_valence_edge_in_r²SCAN_in_meV": 0}, "notes_on_the_results": {"notes": ["Band gap with the coupling: 2.84 eV, indirect, from the zone-boundary point k = (1, 0, 0) to a point near k = (0.04, 0.01, 0.01), against 2.82 eV without it. At the valence edge's k-point the direct gap is only 7.1 meV wider. Here k is in the reciprocal axes of the conventional cell.", "Without the coupling, neither edge is a threefold level that lies clear of the other bands, so no split-off energy is given.", "Spins at the valence edge: the band's two branches lie within 1 meV of each other. Near the zone-boundary point k = (1, 0, 0) they have no splitting that is linear in k, or one with a coefficient under 0.05 eV Å.", "Spins at the conduction edge: the band's two branches lie 5.7 meV apart. The edge lies 0.020 Å⁻¹ from Γ, where time reversal makes them meet, and 1.2 meV lower than the band there. Near Γ they part by 2αk, with a linear coefficient α of 0.18 eV Å along [0 1 0] and next to nothing across it. The spins keep mostly to one axis, along [1 0 0]. Their component along it makes up 97% of their squared length, with each direction of k weighted by its splitting squared. By the same measure, Rashba's pattern makes up 68%."]}, "run_times": {"this_calculation": ["r²SCAN+SOC single point with band energies (28 atoms, 36 k-points, with a search for the band edges over many further k-points): 1.9 min on 16 vCPUs (AMD EPYC)."]}}